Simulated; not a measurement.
{"step": "Rh(C2H4)2(Cp)* → Rh(C2H4)2* + (Cp)*", "covered_by": "CO*, 12 in the cell, or 7.6 a nm²", "abbreviations": {"Cp": "cyclopentadienyl, C5H5"}, "face": "Rh(111)", "about": "Part of a network of reactions for the thermal atomic layer deposition of Rh on itself. The slab was cut from the crystal at rev-vdW-DF2's lattice (a = 3.811 Å), and is 6.6 Å thick, with its lowest 50% of atoms held. In rev-vdW-DF2's tests of this slab with Cl, CO and an adatom, a finer k-mesh than the energies' moved an energy of adsorption by up to 0.01 eV (0.6%), a wider cell (where the site was the same) by 0.04 eV (2.1%), and more held layers by 0.06 eV (3.0%), where the percentages are of those energies' mean size. The clean slab has no moment in rev-vdW-DF2, but r²SCAN+rVV10 has a magnetic state that is 3 meV an atom lower, which isn't used.", "method": "Plane-wave PAW DFT in our DFT code. rev-vdW-DF2 made the structures and vibrations, from starts that learned potentials proposed, and r²SCAN+rVV10, optB88-vdW and RPBE are single points on those structures. optB88-vdW is close kin to rev-vdW-DF2, so their agreement shows little. RPBE has no dispersion, so it binds large fragments too weakly, to the slab and to each other. A star marks what is adsorbed. Energies are electronic, with no zero-point energy unless they say so. PET-MAD ran with D3 dispersion. The slab is Rh100, with its lowest 50 atoms held, in a cell of 1.57 nm² by 27.5 Å, with a dipole correction. Its k-mesh is 2×2 shifted for structures and 3×3 for energies, which are extrapolated from a Gaussian smearing of 0.2 eV. Each energy had a search for lower electronic states. rev-vdW-DF2's also tested for a magnet, and the other methods have spin only where it found one. In a bond or a structure the slab's atoms are marked (s) and the layer's (l), and z is from the slab's highest atom under the layer alone. Atoms count as bonded within 1.22 times the sum of their covalent radii plus 0.1 Å, and hollows of different stacking aren't told apart. Wavenumbers are with the slab held still, so by the reduced mass the stretch of a bond to one of its atoms is too low, by up to about half where that atom is much the lighter. The layer is held still too, so the stretch of a heavy atom's bond to one of its light atoms can be several times too low. The layer's copies are spectators, and whatever the equation names is added to them. Every structure has that same count, which stay whole on the slab but are arranged anew, and its energy is taken against the layer alone, as its own search arranged it, which needn't be the lowest way. What is added can squeeze the spectators into the rest of a small cell, which can cost more than on a wide face at this coverage. Only a metal atom that is added, bare or in a complex, may bond to spectators, and not if one of its ligands is their like. Any other bond to one counts as another species, and so as another step. Whether such a layer would form, or last at a process's temperature, isn't tested here. Each reactant and product is at its lowest found, in a cell of its own with the whole layer. But Rh(C2H4)2(Cp)* was sought by landing the free molecule, so a lower form may lie behind a barrier. A path may pass through such a form, and the values still count from the given one.", "the_layer_alone_in_rev-vdW-DF2": {"copies_by_their_bonds": {"C to 3 Rh": 9, "C to 1 Rh": 3}}, "search": "The learned potential PET-MAD began 32 scans, tried tops in 64 further arrangements of the spectators, and refined the lowest. DFT tried 3 of its lowest paths, and a lower one may exist. Moves between sites, of the spectators too, are taken to be faster than the step.", "known_errors": ["Against 15 barriers of small molecules on Ru, Rh, Ir and NiAl, derived from measurements (three are those of functionals that match molecular beams, one of them RPBE), the mean absolute error was 0.41 eV (46% of the mean size) in rev-vdW-DF2, 0.50 (55%) in r²SCAN+rVV10, 0.35 (39%) in optB88-vdW and 0.16 (18%) in RPBE. On average rev-vdW-DF2 put the 7 from the gas 0.56 eV (77%) too low, the 5 splittings on the surface 0.29 eV (31%) too low and the 3 recombinations 0.28 eV (22%) too high. In rev-vdW-DF2, 29 differences between them of over 0.2 eV (0.87 on average) were 58% off, and 86% had the right sign. So rev-vdW-DF2 missed our pass mark (0.2 eV and 25%, with differences under 50% off and 85% right in sign). RPBE met it. Trends between faces are barely tested. No measured case had a halogen, a precursor or a large ligand, or was on Mo or a silicide.", "In all 26 whole reactions that were checked against tabulated enthalpies (of metal halides, carbonyls and RuO₄), all four methods put the way from the gaseous precursor to the film too far uphill, by a mean 1.6 to 1.9 eV a molecule (47% to 57% of the mean size). Their spread doesn't show this error, and how it's shared among the steps is unknown.", "That check is of clean faces. Among spectators only two values were checked, water's binding among O on Ru and CO's barrier to burning among O on Rh (with 0.44 of a layer, against the measured 0.5), and the mean absolute error was 0.18 eV (20% of the mean size) in rev-vdW-DF2, 0.33 (37%) in r²SCAN+rVV10, 0.18 (21%) in optB88-vdW and 0.27 (30%) in RPBE. These are too few for a pass.", "A lower arrangement may exist. A fragment that is no step's reactant has seldom had such a start.", "Of 161 random states and tops on covered faces, a search twice as long from another seed found one lower by over 0.1 eV for 29 (18%), by 1.12 eV at most, and only a higher one for 25. It found one for 1 of the 2 that had none.", "In 14 random cases with no spin in the narrower cells, VASP's r²SCAN+rVV10 gave the saddles' heights over their two ends within 0.008 eV of this program's on average (1.0% of their mean size), and 0.04 eV at worst."], "outcome": "The top is a saddle that was converged on DFT's forces, with a negative curvature along its mode. DFT relaxations from its two sides gave the structures before and after it. Those could stop at 0.05 eV/Å, so either may be a shelf and no true minimum. It's the highest point of a path of several stages, not all of which DFT followed. The reactants are still whole on both sides of this saddle, so it only changes how they're bound. ", "top_above_the_reactants_eV": {"covered": {"r²SCAN+rVV10": 0.66, "optB88-vdW": 0.61, "RPBE": 0.58}}, "top_above_the_free_molecule_eV": {"covered": {"r²SCAN+rVV10": -1.96, "optB88-vdW": -1.55, "RPBE": 0.99, "signs": "differ, but only by RPBE's"}}, "rates": {"about": "By transition-state theory, at kT/h over the highest in free energy of the top and the two sides, with no tunnelling, diffusion or count of equivalent paths. Where two fragments meet, a constant is per site, and is to be multiplied by both coverages. The adsorbate's atoms vibrate harmonically on a rigid slab, with imaginary modes and those under 50 cm⁻¹ raised to that, which understates the entropy of what is loosely bound. They leave out the layer's own vibrations and the entropy of its arrangements. The products apart have no energy here, so no rise to them is counted.", "°C": [200, 300, 400], "forward": {"rev-vdW-DF2_zero_point_change_to_the_top_eV": -0.03, "rev-vdW-DF2_prefactor_over_the_top_at_300_°C_per_s": "2.7e+12", "log10_rate_constant_per_s": {"rev-vdW-DF2": [5.6, 6.8, 7.6], "r²SCAN+rVV10": [5.7, 6.9, 7.7], "optB88-vdW": [6.3, 7.3, 8.1], "RPBE": [6.6, 7.6, 8.3], "range": [1.0, 0.8, 0.7], "range_without_RPBE": [0.7, 0.5, 0.5]}}, "from_the_gas": {"about": "Of an ideal gas that is trapped at every collision, and then either leaves or takes this step, on 15 sites a nm². It assumes a free way to where the path begins, which may be a ready hole in the layer, so the real chance may be orders of magnitude lower.", "collisions_per_site_and_s_at_10_Pa": [5400.0, 4900.0, 4500.0], "log10_chance_per_collision_if_the_way_in_is_free": {"rev-vdW-DF2": [0.0, 0.0, 0.0], "r²SCAN+rVV10": [0.0, 0.0, 0.0], "optB88-vdW": [0.0, 0.0, 0.0], "RPBE": [-16.3, -14.4, -13.0], "range": [16.3, 14.4, 13.0], "range_without_RPBE": [0.0, 0.0, 0.0]}}}, "in_rev-vdW-DF2": {"apart": {"Rh(C2H4)2(Cp)*": "C to 1 Rh (×5)"}, "along_the_path": {"before": {"eV_against_the_top_on_the_structures_mesh": -0.5, "parting_Rh1–C20_Å": 2.37, "bonded": "C to 1 Rh (×5)"}, "top": {"eV_against_the_top_on_the_structures_mesh": 0.0, "parting_Rh1–C20_Å": 2.26, "bonded": "C to 1 Rh (×5)"}, "after": {"eV_against_the_top_on_the_structures_mesh": -0.69, "parting_Rh1–C20_Å": 2.71, "bonded": "C to 1 Rh (×5); Rh to a spectator's O"}}, "at_the_top": {"bonds_to_the_slab_Å": {"C14–Rh(s)": [2.22], "C16–Rh(s)": [2.22], "C18–Rh(s)": [2.27], "C20–Rh(s)": [2.21], "C22–Rh(s)": [2.14]}, "own_bonds_Å": {"Rh1–C2": 2.11, "Rh1–C5": 2.1, "C2–C5": 1.41, "Rh1–C8": 2.12, "Rh1–C11": 2.11, "C8–C11": 1.41, "C14–C16": 1.43, "Rh1–C18": 2.36, "C16–C18": 1.47, "Rh1–C20": 2.26, "C18–C20": 1.47, "C14–C22": 1.48, "C20–C22": 1.48}, "bader_charge_e": 0.57, "bader_charges_e": {"Rh1": 0.5, "C2": -0.06, "C5": -0.06, "C8": -0.07, "C11": -0.07, "C14": -0.08, "C16": -0.08, "C18": -0.2, "C20": -0.19, "C22": -0.09}, "work_function_eV": {"the_layer_alone": 6.87, "with_it": 5.22}, "wavenumbers_cm-1": "36i 41 43 51 71 82 133 144 152 169 191 240 296 347 372 409 421 457 468 533 585 641 698 738 751 760 781 801 804 827 846 872 905 906 916 936 962 973 978 990 996 1003 1040 1178 1185 1197 1202 1218 1240 1268 1310 1345 1423 1427 1487 1495 2879 3007 3017 3022 3029 3052 3070 3091 3092 3104 3111 3117 3119", "to_the_nearest_spectators_Å": ["H17–O(l) 2.49", "H21–O(l) 2.49", "H15–O(l) 2.56"], "structure_Å": "Rh1 0.00 0.00 4.12; C2 -1.64 0.94 5.06; H3 -1.32 1.78 5.68; H4 -2.37 1.19 4.29; C5 -1.51 -0.39 5.52; H6 -2.15 -1.18 5.12; H7 -1.11 -0.59 6.51; C8 1.25 0.80 5.63; H9 1.91 1.50 5.13; H10 0.69 1.20 6.48; C11 1.45 -0.59 5.53; H12 1.06 -1.28 6.29; H13 2.26 -0.99 4.91; C14 -0.87 -2.66 2.04; H15 -1.06 -3.66 2.42; C16 -1.83 -1.60 2.07; H17 -2.85 -1.70 2.46; C18 -1.11 -0.32 2.06; H19 -1.58 0.66 2.24; C20 0.32 -0.62 1.97; H21 1.14 0.10 2.17; C22 0.49 -2.09 1.96; H23 1.33 -2.56 2.48; Rh(s) -1.70 -2.37 0.00; Rh(s) -0.36 -0.05 -0.05; Rh(s) 0.96 -2.36 -0.11; O(l) -4.39 -3.65 2.54; O(l) 3.42 -0.83 2.55; O(l) 0.84 -5.38 2.55"}}, "notes": ["The clean face's top is no saddle.", "In RPBE the reactant lies above the free molecule at this structure, so barriers and rates from that state mean little there."], "doubts": ["The barrier to getting through the layer from the gas has no estimate here, and may be what limits this step."], "run_times": ["a search for a fragment's layers with the learned potential PET-MAD (162 atoms): 3,281 s on 16 vCPUs (AMD EPYC).", "anneals by molecular dynamics, and relaxations with a learned potential, and not DFT (124 atoms): 139 s on one shared H100.", "relaxations with a learned potential, and not DFT (124 atoms): 2 s on one shared H100.", "rev-vdW-DF2 relaxation of a slab in our DFT code, 4 runs (124 atoms): 182 to 451 s each on 16 vCPUs (AMD EPYC, Intel Xeon).", "rev-vdW-DF2 single point on a slab in our DFT code, with a search for lower electronic states, 3 runs (124 atoms): 228 to 2,929 s each on 16 vCPUs (Intel Xeon).", "a search for a fragment's poses with the learned potential PET-MAD (123 atoms): 1,338 s on 16 vCPUs (AMD EPYC).", "a search for a step's saddles with the learned potential PET-MAD, 2 runs (123 to 147 atoms): 3,791 to 7,611 s each on 16 vCPUs (AMD EPYC, Intel Xeon).", "a search for a fragment's poses among spectators with the learned potential PET-MAD (147 atoms): 512 s on 16 vCPUs (Intel Xeon).", "rev-vdW-DF2 search for a saddle and its ends in our DFT code, with the learned potential PET-MAD choosing the steps (147 atoms): 27,689 s on 16 vCPUs (Intel Xeon).", "r²SCAN+rVV10 single point on a slab in our DFT code, with a search for lower electronic states, 2 runs (124 to 147 atoms): 824 to 1,619 s each on 16 vCPUs (Intel Xeon).", "optB88-vdW single point on a slab in our DFT code, with a search for lower electronic states, 2 runs (124 to 147 atoms): 130 to 193 s each on 16 vCPUs (AMD EPYC).", "RPBE single point on a slab in our DFT code, with a search for lower electronic states, 2 runs (124 to 147 atoms): 114 to 138 s each on 16 vCPUs (AMD EPYC, Intel Xeon).", "a run of our DFT code that needed more memory (147 atoms): 2,173 s on 16 vCPUs (Intel Xeon).", "rev-vdW-DF2 single point on a slab in our DFT code, with a search for lower electronic states (147 atoms): 705 s on 32 vCPUs (AMD EPYC).", "rev-vdW-DF2 force constants of an adsorbate by finite differences in our DFT code, 4 runs (147 atoms): 1,609 to 3,275 s each on 16 vCPUs (AMD EPYC, Intel Xeon)."]}